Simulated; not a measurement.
{"formula": "Ba2ZrTe4", "space_group": "P2_1/m", "property": "band gap under pressure", "method": {"name": "r²SCAN+rVV10, from cells of slightly less and more volume with the shape and atoms relaxed, at 0 K", "program": "dft", "known_error": "In our tests of r²SCAN on nine mostly stiff crystals without moments, the gap's dE/d ln V was on average 1.0 eV from the measured one and its dE/dP 7 meV per GPa, though a soft crystal's error per GPa can be many times that."}, "notes": ["The slopes leave out spin–orbit coupling, which can change them.", "The remaining notes are on the crystal's structure and ground state.", "The gap in r²SCAN+rVV10 is typically 20 to 30% too narrow, by our tests."], "caution": "Some of these results are doubtful; see the notes after them.", "structure": {"cell": {"a": 7.853, "b": 7.705, "c": 9.707, "beta": 108.26}, "sites": [["Ba", "2e", 0.2182, 0.25, 0.0505], ["Ba", "2e", 0.2607, 0.25, 0.5677], ["Zr", "2e", 0.7722, 0.25, 0.1981], ["Te", "2e", 0.5738, 0.25, 0.3831], ["Te", "2e", 0.5918, 0.25, 0.9088], ["Te", "4f", 0.0156, 0.5132, 0.2641]], "relaxed_in": "r²SCAN+rVV10", "starting_structure": "a calculated one from the Alexandria database"}, "values": {"gap_slope_with_pressure_meV_per_GPa": -119, "gap_slope_with_log_volume_eV": 2.85, "least_direct_gap_slope_with_log_volume_eV": 2.85, "hydrostatic_bulk_modulus_GPa": 24.0}, "ground_state": {"method": "r²SCAN+rVV10", "program": "dft", "energy_above_hull_meV_per_atom": 90, "band_gap_eV": 1.63, "band_gap_with_spin_orbit_eV": 1.56, "magnetic_order": "none"}, "notes_on_the_results": {"notes": ["With 2% less and more volume (steps of 0.02 in ln V), and the shape and atoms relaxed, the pressure changes by +0.50 and −0.46 GPa, which is a bulk modulus of 24.0 GPa. Each 1% of volume changes a by 0.40%, b by 0.47% and c by 0.11%, and the angles too.", "The r²SCAN+rVV10 gap changes by −59 meV when squeezed and by +55 meV when stretched, so dE/d ln V is 2.85 eV and dE/dP is −118.8 meV per GPa.", "The gap stays direct, so the least direct gap has nearly the same slope.", "Its elastic constants didn't settle whether the structure is mechanically stable, and these results are for it with its symmetry kept."]}, "run_times": {"this_property": ["r²SCAN+rVV10 relaxation in a fixed cell, 9 runs (14 atoms, 72 k-points): from 18 s to 41 s (both of those: 5 steps) on 16 vCPUs, summing to 4.5 min.", "r²SCAN+rVV10 single point with band energies, 3 runs (14 atoms, 3×3×3 k-mesh): from 12 s (bands at 42 k-points) to 39 s (bands at 48 k-points) on 16 vCPUs (Intel Xeon), summing to 75 s.", "Together these used 91 vCPU-minutes."]}}